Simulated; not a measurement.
{"formula": "EuPt2Si2", "space_group": "P4/nmm", "property": "Mössbauer parameters", "of": {"nucleus": "151Eu"}, "method": {"name": "r²SCAN", "program": "dft", "known_error": "In our tests its isomer shifts missed 26 measured ones by 1.3 mm/s on average, of a range of 14."}, "notes": ["The parameters are for atoms at rest. Velocities are for the γ ray of 21.54 keV. The coupling is eQVzz, for the ground level's tabulated quadrupole moment Q of +903 mb (Stone, IAEA, INDC(NDS)-0833, 2021).", "The isomer shift is against EuF₃, from the density at the nucleus by a straight line that is fitted to the measured shifts of 26 sites. It spreads the shifts of Eu(II) about half as widely again as they are measured. For Eu(III) it has held only in oxides and a fluoride. Beside Cl and Br, r²SCAN left that ion partly divalent, and its shift 4 mm/s too low. We haven't compared this nucleus's calculated couplings with measured ones.", "Spin–orbit coupling is left out, which can move the gradients at and beside Eu and Pt. In our tests it moved some heavy elements' by next to nothing, and Bi's in Bi₂Se₃ by over half.", "The gradients are those of the magnetic state, whose order, uneven filling of the orbitals or slight distortion can give a site a gradient or an asymmetry that the structure's symmetry forbids.", "In a metal, Eu that is really trivalent or of intermediate valence can come out too nearly divalent, with a shift that is several mm/s too low.", "The remaining notes are on the crystal's structure and ground state.", "r²SCAN puts Eu's filled 4f levels too high, which narrows the gap of a compound of divalent Eu or closes it, and its volume can be 5% too small. It also binds trivalent Eu too weakly, by about 0.6 eV for each Eu atom beyond its usual error, in our test against measurement.", "r²SCAN can choose the wrong magnetic order in a metal."], "caution": "The crystal's structure or ground state is in some doubt; see the notes after the results.", "values": {"sites": {"Eu": {"isomer_shift_mm_per_s": -7.9, "quadrupole_coupling_mm_per_s": 6.84, "Vzz_1e21_V_per_m2": 5.44, "asymmetry": 0.05, "Vzz_axis": "along c"}}}, "structure": {"origin_choice": 2, "cell": {"a": 4.241, "c": 9.887}, "sites": [["Eu", "2c", 0.25, 0.25, 0.2556], ["Pt", "2a", 0.75, 0.25, 0], ["Pt", "2c", 0.25, 0.25, 0.6232], ["Si", "2b", 0.75, 0.25, 0.5], ["Si", "2c", 0.25, 0.25, 0.8695]], "relaxed_in": "r²SCAN", "starting_structure": "a calculated one from the Open Quantum Materials Database"}, "ground_state": {"method": "r²SCAN", "program": "dft", "energy_above_hull_meV_per_atom": 0, "magnetic_order": "antiferromagnetic"}, "notes_on_the_results": {"notes": ["No hyperfine field is given, since in our tests at Eu and Gd its contact part was 3 to 8 times the whole measured field.", "The remaining notes are on the crystal's structure and ground state.", "Spin–orbit coupling takes the ground state's density of states at the Fermi level from 0.68 to 0.96 per eV per atom. So large a change may come from a sharp peak, and is then unreliable."]}, "run_times": {"this_property": ["r²SCAN single point with electric field gradients, 2 runs (20 atoms, spin-polarised): 61 s (240 k-points) and 2.3 min (512 k-points) on 16 vCPUs (AMD EPYC)."]}}